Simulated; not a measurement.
{"formula": "ZrRuAl5", "space_group": "P4/mmm", "property": "Bader charges", "method": {"name": "r²SCAN, with Bader's analysis of the density", "program": "our DFT code", "known_error": "In our tests on over 100 crystals, our DFT code's and VASP's mean charges of an element differed by 0.01 e in the median, and by about 0.3 e at most, in perchlorates, where our DFT code's match a calculation with all the electrons."}, "notes": ["Sites are numbered by element in the order of the structure's list, and are given only where an element's atoms differ by 0.05 e or more.", "A Bader charge is not an oxidation state: in a salt it's usually smaller, and in an alloy it also counts how the atoms share the space.", "Our own script averages the atoms' charges, and gives any maximum of the density on a bond between two like atoms of a non-metal or metalloid to those atoms.", "Electrons between the atoms, as in an electride, count as an atom's unless the density has a maximum there."], "structure": {"cell": {"a": 4.173, "c": 6.799}, "sites": [["Zr", "1a", 0, 0, 0], ["Ru", "1b", 0, 0, 0.5], ["Al", "1c", 0.5, 0.5, 0], ["Al", "4i", 0, 0.5, 0.3017]], "relaxed_in": "r²SCAN", "starting_structure": "a calculated one from the Alexandria database"}, "values": {"mean_charges_e": {"Zr": 1.03, "Ru": -4.69, "Al": 0.73}, "charges_of_unlike_sites_e": {"Al1": -0.6, "Al2": 1.07}, "mean_basin_volumes_Å3": {"Zr": 16.1, "Ru": 36.9, "Al": 13.1}}, "ground_state": {"method": "r²SCAN", "program": "our DFT code", "energy_above_hull_meV_per_atom": 41, "magnetic_order": "none"}, "run_times": {"this_property": ["Our DFT code, r²SCAN single point with Bader charges (7 atoms, 720 k-points): 28 s on 4 vCPUs (AMD EPYC)."]}}